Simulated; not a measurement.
{"formula": "Ag", "space_group": "Fm-3m", "property": "the elastic constants, and the bulk, shear and Young's moduli", "method": {"name": "small strains, starting from the crystal as relaxed in PBEsol", "program": "our DFT code", "run_in": "PBEsol", "as_run": ["Our DFT code strained the relaxed crystal, in PBEsol."], "in_general": "The cell is strained slightly along each independent direction, its atoms are relaxed, and the elastic constants are read from the stresses, in the ground state's own method and magnetic order. The moduli are Hill's means for a dense polycrystal at 0 K. They say how a perfect crystal gives at first, and nothing of when it yields or breaks. Our DFT code, VASP or ABINIT gives the forces and stresses, and our own scripts fit the constants to them. Outside our DFT code they also relax the atoms, and they correct VASP's stress for its cutoff."}, "notes": ["Our DFT code strained the relaxed crystal, in PBEsol."], "values": {"bulk_modulus_in_GPa": 119, "shear_modulus_in_GPa": 35, "Young's_modulus_in_GPa": 96}, "structure": {"cell": {"a": 4.054}, "sites": [["Ag", "4a", 0, 0, 0]], "relaxed_in": "PBEsol", "starting_structure": "a measured one from the Crystallography Open Database"}, "notes_on_the_results": {"notes": ["Elastic constants in GPa (atoms relaxed under strains of about 2%): C₁₁ = 144, C₁₂ = 107, C₄₄ = 53.3.", "A polycrystal, by Hill's mean: bulk modulus 119 GPa, shear modulus 35.0 GPa, Young's modulus 95.7 GPa, Poisson's ratio 0.37."]}, "run_times": {"this_calculation": ["Our DFT code, PBEsol relaxation in a fixed cell for the elastic constants, 2 runs (1 atom, 28×28×28 k-mesh, 1 step): 14 to 18 s each on 4 vCPUs (AMD EPYC)."]}}